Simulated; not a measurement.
{"formula": "Cs2IrCl5F", "space_group": "I4mm", "property": "effective masses", "method": {"name": "r²SCAN+rVV10 without spin–orbit coupling or phonons, as the bare bands' conductivity masses, averaged over each edge's carriers at 300 K", "program": "The DFT code and BoltzTraP2 26.3.1"}, "notes": ["A carrier's mass is the harmonic mean over directions.", "The distance to the next band is the least at one k-point, among the states within 0.1 eV of the edge.", "The masses are averaged over magnetic domains.", "A density-of-states mass is that of one band with both spins which would hold as many carriers.", "Spin–orbit coupling on its heavy atoms can change the masses markedly.", "The moments are held in their order, which a real crystal may have lost at 300 K. Another order, even of nearly the same energy, can halve or double a heavy mass.", "Coordinates of k are in the reciprocal axes of the conventional cell.", "The remaining notes are on the crystal's structure and ground state.", "Without a U, the gap in r²SCAN+rVV10 of a compound with moments on an open d shell can be several times too narrow.", "The magnetic orders were compared without spin–orbit coupling, which is strong on Ir, and can change which is lowest.", "r²SCAN+rVV10 can choose the wrong magnetic order, or give one to a crystal that really has none."], "caution": "Some of these results are doubtful; see the notes after them.", "values": {"electron_mass_mₑ": 11, "electron_masses_by_direction_mₑ": {"in the ab plane": 11, "along c": 11}, "electron_density_of_states_mass_mₑ": 7.5, "effective_density_of_conduction_states_at_300_K_per_cm3": 5.1e+20, "conduction_bottom_at": "near k = (0.31, 0, 0)", "distance_to_the_next_conduction_band_of_its_spin_eV": 2.04, "distance_to_the_conduction_bottom_of_the_other_spin_eV": 1.9, "hole_mass_mₑ": 5.4, "hole_masses_by_direction_mₑ": {"in the ab plane": 4.4, "along c": 9.8}, "hole_density_of_states_mass_mₑ": 3.9, "effective_density_of_valence_states_at_300_K_per_cm3": 2e+20, "valence_top_at": "zone-boundary point k = (0, 0, 1)", "distance_to_the_next_valence_band_of_its_spin_eV": 0.04, "distance_to_the_valence_top_of_the_other_spin_eV": 0.24}, "structure": {"cell": {"a": 7.073, "c": 10.058}, "sites": [["Cs", "4b", 0, 0.5, 0], ["Ir", "2a", 0, 0, 0.2462], ["Cl", "2a", 0, 0, 0.0176], ["Cl", "8c", 0.2335, 0.2335, 0.251], ["F", "2a", 0, 0, 0.4404]], "relaxed_in": "r²SCAN+rVV10", "starting_structure": "a calculated one from the Alexandria database"}, "ground_state": {"method": "r²SCAN+rVV10", "program": "dft", "energy_above_hull_meV_per_atom": 13, "magnetic_order": "ferromagnetic"}, "notes_on_the_results": {"notes": ["HSE06 puts the valence top at zone-boundary point k = (0.5, 0.5, 0), so the holes' masses may differ from these.", "The gap of these bands, 0.25 eV, is well under HSE06's, 1.50, so their edges may be other states than the real ones, or have other shapes."], "on_the_method": {"known_error": "We have no test on magnets or on bands as narrow as its electrons' and holes', whose masses depend strongly on the functional, and whose real carriers often hop as small polarons."}}, "run_times": {"this_property": ["r²SCAN+rVV10 single point with band energies, 5 runs (9 atoms, 144 k-points, spin-polarised): from 16 s (bands at 40 k-points) to 88 s (bands at 320 k-points) on 16 vCPUs (Intel Xeon), summing to 4.2 min.", "BoltzTraP2, band interpolation and Boltzmann transport (9 atoms, 5 bands, 361 irreducible k-points): 5 s on 4 vCPUs (AMD EPYC).", "Together these used 68 vCPU-minutes."]}}